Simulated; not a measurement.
{"formula": "LaGaZrO5", "space_group": "C2/c", "property": "large polarons", "method": {"name": "r²SCAN, by Fröhlich's model and Feynman's solution of it, from the band masses, the Born charges and the vibrations at Γ", "program": "dft", "known_error": "In our tests on six simple semiconductors and halides, the electrons' coupling lay within 20% of the value that follows from measurements in five (listed by Devreese, arXiv:cond-mat/0004497) and was half of it in CuCl (whose measured phonon we took from memory), and holes, edges of d or f bands and compounds of Pb, Bi or Po weren't tested."}, "notes": ["Masses are in electron masses, at the polar phonons' energy from each band edge, and α is the Fröhlich coupling. The model leaves out short-range forces, which can trap a carrier whatever its α.", "Here k is in the reciprocal vectors of the cell that is given.", "The remaining notes are on the crystal's structure and ground state.", "The gap in r²SCAN is typically 20 to 30% too narrow, by our tests."], "caution": "Some of these results are doubtful; see the notes after them.", "values": {"electron_frohlich_coupling": null, "electron_polaron_binding_meV": null, "electron_polaron_mass_m_e": null, "hole_frohlich_coupling": null, "hole_polaron_binding_meV": null, "hole_polaron_mass_m_e": null, "mean_longitudinal_polar_phonon_meV": null}, "structure": {"cell": {"a": 6.886, "b": 9.394, "c": 7.479, "beta": 112.22}, "sites": [["La", "4e", 0, 0.3339, 0.25], ["Ga", "4e", 0, 0.6803, 0.25], ["Zr", "4a", 0, 0, 0], ["O", "4e", 0, 0.0851, 0.25], ["O", "8f", 0.111, 0.2068, 0.6109], ["O", "8f", 0.1817, 0.4455, 0.9234]], "relaxed_in": "r²SCAN", "starting_structure": "a calculated one from the Alexandria database"}, "ground_state": {"method": "r²SCAN", "program": "dft", "energy_above_hull_meV_per_atom": 33, "magnetic_order": "none"}, "notes_on_the_results": {"notes": ["A vibration at Γ is too near zero to tell whether the crystal would distort. It lies at 19i cm⁻¹, and its kinetic energy is 84% La and 15% O.", "ε∞ is 4.05. What follows is for the undistorted crystal, and leaves out any vibration that stays imaginary with the long wave's own field. By the others, 1/ε∞ − 1/ε₀, as a mean over directions, is 0.223. The longitudinal polar modes that screen most lie between 7 and 90 meV. One mean stands for them only roughly. Of all this, only ε∞ counts as a value.", "Electrons, at Γ: the conductivity mass is 0.61, and α uses ⟨√m⟩² = 0.62. Summed over the polar modes, α is 3.40, and with a mean phonon of 46 meV the length √(ħ/2mω) is 11.6 Å. The polaron is bound by 164 meV, and its mass is 1.3. None of these numbers for the electrons counts as a value, since the crystal may distort.", "Holes, at a point near k = (0.29, 0, −0.22): the conductivity mass is 2.3, and α uses ⟨√m⟩² = 2.7. Summed over the polar modes, α is 7.03, and with a mean phonon of 46 meV the length √(ħ/2mω) is 5.6 Å. The polaron is bound by 375 meV, and its mass is 94. With the band's anisotropy, the coupling is taken to add to the polaron's mass as α = 8.36 would in a round band. By direction and band, the masses run from about 1.2 to 7.2 or more, so one mass stands for them only roughly. The polaron's binding and mass are unsure, since so strongly coupled a carrier may well trap itself and hop, which a large polaron's model doesn't describe. None of these numbers for the holes counts as a value, since the crystal may distort."]}, "run_times": {"this_property": ["r²SCAN DFPT Γ-point phonons, permittivity and Born charges with their ground state (16 atoms, 45 k-points, further k-points of its own for the field's response): 43 s on 16 vCPUs (Intel Xeon).", "r²SCAN single point with band energies, 2 runs (16 atoms, 45 k-points): 10 s (bands at 105 k-points) and 12 s (bands at 197 k-points) on 16 vCPUs (AMD EPYC).", "r²SCAN single point with band energies (16 atoms, 45 k-points, bands at 1 k-point): 9 s on 4 vCPUs (AMD EPYC).", "Together these used 18 vCPU-minutes."]}}